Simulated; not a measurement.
{"formula": "K4V2O5S2", "space_group": "C2/m", "property": "Bader charges", "method": {"name": "r²SCAN, with Bader's analysis of the density", "program": "our DFT code", "known_error": "In our tests on over 100 crystals, our DFT code's and VASP's mean charges of an element differed by 0.01 e in the median, and by about 0.3 e at most, in perchlorates, where our DFT code's match a calculation with all the electrons."}, "notes": ["Sites are numbered by element in the order of the structure's list, and are given only where an element's atoms differ by 0.05 e or more.", "A Bader charge is not an oxidation state: in a salt it's usually smaller, and in an alloy it also counts how the atoms share the space.", "Our own script averages the atoms' charges, and gives any maximum of the density on a bond between two like atoms of a non-metal or metalloid to those atoms.", "The remaining notes are on the crystal's structure and ground state.", "The gap in r²SCAN is typically 20 to 30% too narrow, by our tests."], "structure": {"cell": {"a": 12.017, "b": 6.153, "c": 7.562, "beta": 105.25}, "sites": [["K", "2a", 0, 0, 0], ["K", "2c", 0, 0, 0.5], ["K", "4i", 0.2951, 0, 0.3183], ["V", "4i", 0.3841, 0, 0.7928], ["O", "2b", 0, 0.5, 0], ["O", "8j", 0.1049, 0.278, 0.3273], ["S", "4i", 0.2157, 0, 0.8463]], "relaxed_in": "r²SCAN", "starting_structure": "a calculated one, made by putting other elements into a structure from the Materials Project or the Crystallography Open Database and relaxing it with the learned potential PET-OMat"}, "values": {"mean_charges_e": {"K": 0.86, "V": 2.08, "O": -1.09, "S": -1.08}, "charges_of_unlike_sites_e": {"O1": -1.18, "O2": -1.07}, "mean_basin_volumes_Å3": {"K": 20.9, "V": 8.3, "O": 19.3, "S": 36.3}}, "ground_state": {"method": "r²SCAN", "program": "our DFT code", "energy_above_hull_meV_per_atom": 10, "magnetic_order": "none"}, "run_times": {"this_property": ["Our DFT code, r²SCAN single point with Bader charges (13 atoms, 144 k-points): 28 s on 4 vCPUs (Intel Xeon)."]}}